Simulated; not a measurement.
{"formula": "CuHF3", "space_group": "P2_1/c", "property": "orbital make-up of the electronic states", "method": {"name": "r²SCAN+U (U = 3 eV on Cu), with Löwdin's projections of the states", "program": "our DFT code", "known_error": "In our tests on eleven compounds of Cr to Ni, VASP's U, which acts on other orbitals than our DFT code's, gave the d states 1 to 9 points more of the valence edge, in one made the lowest empty state another band's, and moved the d states' centre up by up to 0.4 eV and the anion's p down by up to 0.6 in the five where those were compared, while another choice of orbitals often changes a share by 10 to 60% of itself."}, "notes": ["Our DFT code projects the states on free atoms' orbitals, made orthogonal by Löwdin's method, and our own script averages over energy, so counts and shares are approximate.", "A shell's centre is the mean energy of the middle 80% of its filled states, over all its element's atoms, and its marks are the means around their 10% and 90% points. Its count includes its share of the bonds, so a formally empty shell has one too.", "What a shell has below the lowest energy that is counted, as in the 2s bands of N, O and F, is left out, so its count can be short.", "Energies are from the valence-band top, and states are counted down to −12 eV. A shell may have gaps between its marks, so its centre is a mean and needn't be a level. Weight in a distant band can pull a mark far out, and the centre too.", "The U lowers the filled states of the shell that it acts on and raises the empty ones, so these figures depend on its size.", "The shares of the highest filled and the lowest empty state are means over any states that are degenerate with them. Those within 0.3 eV can differ, since a flatter band nearby can outweigh that state.", "The rest of the states lies in shells that aren't named, such as most elements' outer s, or in no orbital, as between the atoms. Most metals' empty p shells aren't projected on, so their neighbours' counts and shares take in part of that weight.", "The remaining notes are on the crystal's structure and ground state.", "In our tests on five chlorides and bromides, the gap in r²SCAN with a U was up to 1.5 eV too narrow. We have tested no fluoride, whose gap may be several eV too narrow.", "r²SCAN+U can choose the wrong magnetic order, or give one to a crystal that really has none."], "caution": "The crystal's structure or ground state is in some doubt; see the notes after the results.", "values": {"filled_shells": {"Cu 3d": {"electrons_per_atom": 9.1, "centre_eV": -2.56, "lower_mark_eV": -5.0, "upper_mark_eV": -0.7}, "H 1s": {"electrons_per_atom": 0.3, "centre_eV": -6.9, "lower_mark_eV": -7.3, "upper_mark_eV": -4.7}, "F 2p": {"electrons_per_atom": 5.7, "centre_eV": -2.93, "lower_mark_eV": -5.9, "upper_mark_eV": -1.1}}, "shares_within_0.3_eV_of_the_valence_band_top_percent": {"Cu 3d": 57, "F 2p": 40, "the rest": 2}, "shares_within_0.3_eV_of_the_conduction_band_bottom_percent": {"Cu 3d": 79, "F 2p": 18, "the rest": 3}, "shares_of_the_highest_filled_state_percent": {"Cu 3d": 57, "F 2p": 40, "the rest": 3}, "shares_of_the_lowest_empty_state_percent": {"Cu 3d": 80, "F 2p": 17, "the rest": 3}}, "structure": {"cell": {"a": 5.361, "b": 5.568, "c": 6.935, "beta": 92.93}, "sites": [["Cu", "4e", 0.1039, 0.242, 0.0958], ["H", "4e", 0.4094, 0.7321, 0.4021], ["F", "4e", 0.0926, 0.1031, 0.3469], ["F", "4e", 0.2248, 0.615, 0.4627], ["F", "4e", 0.4463, 0.1668, 0.6514]], "relaxed_in": "r²SCAN+U (U = 3 eV on Cu)", "starting_structure": "a calculated one from the Alexandria database"}, "ground_state": {"method": "r²SCAN+U", "program": "our DFT code", "energy_above_hull_meV_per_atom": 22, "magnetic_order": "antiferromagnetic"}, "notes_on_the_results": {"notes": ["The remaining notes are on the crystal's structure and ground state.", "The electrons with a U may settle in several states, and this is the lowest that a search found in this cell."]}, "run_times": {"this_property": ["Our DFT code, r²SCAN+U single point with density of states (20 atoms, 100 k-points, 880-point k-mesh for the density of states, spin-polarised): 96 s on 16 vCPUs (AMD EPYC)."]}}